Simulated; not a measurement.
{"formula": "Cu2CdO4", "space_group": "I4_1/a", "property": "surface energy and band edges", "of": {"face": "(1 0 1)", "terminations": ["O, with O at 0.18 Å and Cd at 0.28 Å beneath it as cut", "O, with O at 0.83 Å and 3 Cu at 0.98 Å beneath it as cut"]}, "method": {"name": "r²SCAN on a slab", "program": "dft"}, "notes": ["The cut breaks 13.0 Cd–O (2.39 to 2.42 Å) and 6.5 Cu–O (1.83 Å) bonds per nm², for the two new faces together.", "The slab's two sides differ, so its energy and stress are their means, and any pair of numbers is in the order of the terminations.", "The slab is bare and stoichiometric. A learned potential (PET-OMat) chose its cut.", "The remaining notes are on the crystal's structure and ground state.", "The gap of an oxide of Zn, Cd, In or tetravalent Sn in r²SCAN is often half the real one."], "caution": "Some of these results are doubtful; see the notes after them.", "values": {"mean_surface_energy_J_per_m2": null, "ionisation_energy_eV": null, "electron_affinity_eV": null}, "structure": {"origin_choice": 2, "cell": {"a": 5.648, "c": 9.355}, "sites": [["Cu", "8c", 0, 0, 0], ["Cd", "4b", 0, 0.25, 0.625], ["O", "16f", 0.1422, 0.0284, 0.8251]], "relaxed_in": "r²SCAN", "starting_structure": "a calculated one from the Materials Project", "slab": {"atoms": 70, "thickness_A": 24.2, "surface_cell": {"a": 5.65, "b": 6.15, "gamma": 117.3}}}, "ground_state": {"method": "r²SCAN", "program": "dft", "energy_above_hull_meV_per_atom": 0, "magnetic_order": "none"}, "notes_on_the_results": {"notes": ["As cut, the slab has an electric field inside, from a polar cut or from charge that passes between its sides, and it wasn't relaxed. Another termination of this face needn't have one. Such a field tilts a slab's levels, and makes its energy depend on its thickness. So its figures are unreliable, and none is given as a value."], "on_the_method": {"known_error": "None applies, since it gives no value."}}, "run_times": {"this_property": ["The learned potential PET-OMat, first guess at the structure, which DFT may not use (14 atoms): 14 s on 4 vCPUs (AMD EPYC).", "The learned potential PET-OMat, screening and relaxations of candidate slabs, 3 runs (at most 128 atoms): from 58 s (1 face) to 6.7 min (12 faces) on 16 vCPUs (AMD EPYC), summing to 10 min.", "r²SCAN single point, 26 runs: from 16 s (14 atoms, 210 k-points) to 13 min (140 atoms, 54 k-points, cell with vacuum) on 16 vCPUs (AMD EPYC), summing to 88 min.", "r²SCAN single point, 2 runs (14 atoms): 16 s (225 k-points) and 19 s (175 k-points) on 4 vCPUs (AMD EPYC).", "r²SCAN relaxation in a fixed cell, 9 runs (cell with vacuum): from 67 s (70 atoms, 12 k-points, 6 steps) to 7.0 min (140 atoms, 24 k-points, 5 steps) on 16 vCPUs (AMD EPYC), summing to 29 min.", "HSE06 single point with band energies (14 atoms, 5×5×5 k-mesh, bands at 1 k-point): 26 s on 16 vCPUs (AMD EPYC).", "r²SCAN single point with band energies (14 atoms, 5×5×5 k-mesh, bands at 1 k-point): 8 s on 4 vCPUs (AMD EPYC).", "r²SCAN single point with band energies (140 atoms, 54 k-points, bands at 17 k-points, cell with vacuum): 15 min on 16 vCPUs (AMD EPYC).", "HSE06 single point, 3 runs (8 k-points, cell with vacuum): from 6.6 min (70 atoms) to 14 min (84 atoms) on 16 vCPUs (AMD EPYC), summing to 32 min.", "Together these used 47 vCPU-hours.", "These runs were for 6 cuts of its faces together."]}}